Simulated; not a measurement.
{"formula": "CoFeP2O7", "space_group": "P1", "property": "Bader charges", "method": {"name": "r²SCAN+U (U = 2.3 eV on Co and 2.5 eV on Fe), with Bader's analysis of the density", "program": "our DFT code", "known_error": "In our tests on over 100 crystals, our DFT code's and VASP's mean charges of an element differed by 0.01 e in the median, and by about 0.3 e at most, in perchlorates, where our DFT code's match a calculation with all the electrons."}, "notes": ["Sites are numbered by element in the order of the structure's list, and are given only where an element's atoms differ by 0.05 e or more.", "A Bader charge is not an oxidation state: in a salt it's usually smaller, and in an alloy it also counts how the atoms share the space.", "Our own script averages the atoms' charges, and gives any maximum of the density on a bond between two like atoms of a non-metal or metalloid to those atoms.", "The remaining notes are on the crystal's structure and ground state.", "In our tests on oxides, the gap in r²SCAN with a U missed measured ones by 0.5 eV on average, and was about as often too wide as too narrow.", "r²SCAN+U can choose the wrong magnetic order, or give one to a crystal that really has none."], "structure": {"cell": {"a": 4.496, "b": 5.243, "c": 5.432, "alpha": 103.83, "beta": 97.75, "gamma": 98.6}, "sites": [["Co", "1a", 0, 0, 0], ["Fe", "1a", 0.0317, 0.369, 0.6108], ["P", "1a", 0.4172, 0.8991, 0.5319], ["P", "1a", 0.6012, 0.4642, 0.1043], ["O", "1a", 0.2368, 0.0551, 0.3836], ["O", "1a", 0.224, 0.7646, 0.6942], ["O", "1a", 0.2988, 0.3052, 0.9403], ["O", "1a", 0.5021, 0.6556, 0.3393], ["O", "1a", 0.7235, 0.065, 0.6831], ["O", "1a", 0.7804, 0.6278, 0.9597], ["O", "1a", 0.7908, 0.2941, 0.2272]], "relaxed_in": "r²SCAN+U (U = 2.3 eV on Co and 2.5 eV on Fe)", "starting_structure": "a calculated one from the Open Quantum Materials Database"}, "values": {"mean_charges_e": {"Co": 1.5, "Fe": 1.55, "P": 3.9, "O": -1.55}, "charges_of_unlike_sites_e": {"O1": -1.54, "O2": -1.53, "O3": -1.54, "O4": -1.64, "O5": -1.54, "O6": -1.54, "O7": -1.53}, "mean_basin_volumes_Å3": {"Co": 9.8, "Fe": 10.6, "P": 2.7, "O": 13.6}}, "ground_state": {"method": "r²SCAN+U", "program": "our DFT code", "energy_above_hull_meV_per_atom": 5, "magnetic_order": "antiferromagnetic"}, "run_times": {"this_property": ["Our DFT code, r²SCAN+U single point with Bader charges (22 atoms, 180 k-points, spin-polarised): 58 s on 16 vCPUs (AMD EPYC)."]}}